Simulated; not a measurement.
{"formula": "C8H6AgN3", "space_group": "P2_1/c", "property": "effective masses", "method": {"name": "r²SCAN+rVV10 without spin–orbit coupling or phonons, as the bare bands' conductivity masses, averaged over each edge's carriers at 300 K", "program": "The DFT code and BoltzTraP2 26.3.1", "known_error": "In our tests against HSE06 with spin–orbit coupling, r²SCAN's mean masses were 8% off for the electrons of 12 semiconductors and 13% off for the holes of nine, which were mostly too light."}, "notes": ["A carrier's mass is the harmonic mean over directions.", "The distance to the next band is the least at one k-point, among the states within 0.1 eV of the edge.", "Coordinates of k are in the reciprocal axes of the conventional cell.", "The remaining notes are on the crystal's structure and ground state.", "The gap in r²SCAN+rVV10 is typically 20 to 30% too narrow, by our tests."], "structure": {"cell": {"a": 6.429, "b": 13.018, "c": 10.419, "beta": 124.6}, "sites": [["Ag", "4e", 0.0771, 0.0385, 0.2388], ["C", "4e", 0.0597, 0.2307, 0.8729], ["C", "4e", 0.16, 0.1556, 0.9867], ["C", "4e", 0.2131, 0.0627, 0.6477], ["C", "4e", 0.4147, 0.1274, 0.0634], ["C", "4e", 0.4334, 0.2486, 0.3984], ["C", "4e", 0.4353, 0.068, 0.6568], ["C", "4e", 0.4487, 0.6782, 0.485], ["C", "4e", 0.4746, 0.5488, 0.3169], ["N", "4e", 0.1912, 0.2207, 0.3276], ["N", "4e", 0.2376, 0.5109, 0.2478], ["N", "4e", 0.4003, 0.0022, 0.2367], ["H", "4e", 0.0394, 0.1186, 0.0146], ["H", "4e", 0.0422, 0.107, 0.5772], ["H", "4e", 0.1374, 0.753, 0.6861], ["H", "4e", 0.2504, 0.6613, 0.4318], ["H", "4e", 0.462, 0.7086, 0.1395], ["H", "4e", 0.4864, 0.1174, 0.5958]], "relaxed_in": "r²SCAN+rVV10", "starting_structure": "a measured one from the Crystallography Open Database"}, "values": {"electron_mass_mₑ": 1.9, "electron_masses_by_direction_mₑ": {"along b": 1.4, "at 11° from a": 1.7, "at 11° from the normal to the ab plane": 4.1}, "electron_mass_within_layers_mₑ": 2.4, "electron_density_of_states_mass_mₑ": 2.0, "effective_density_of_conduction_states_at_300_K_per_cm3": 7.2e+19, "conduction_bottom_at": "Γ", "distance_to_the_next_conduction_band_eV": 0.1, "hole_mass_mₑ": 2.2, "hole_masses_by_direction_mₑ": {"at 14° from c": 1.7, "at 14° from the normal to the bc plane": 1.8, "along b": 4.2}, "hole_mass_within_layers_mₑ": 1.7, "hole_density_of_states_mass_mₑ": 2.1, "effective_density_of_valence_states_at_300_K_per_cm3": 7.7e+19, "valence_top_at": "zone-boundary point k = (0.5, 0, 0)", "distance_to_the_next_valence_band_eV": 0.0}, "ground_state": {"method": "r²SCAN+rVV10", "program": "dft", "energy_above_hull_meV_per_atom": 232, "magnetic_order": "none"}, "run_times": {"this_property": ["r²SCAN+rVV10 single point with band energies, 6 runs (72 atoms, 12 k-points): from 25 s (bands at 30 k-points) to 2.7 min (bands at 320 k-points) on 16 vCPUs (AMD EPYC), summing to 8.3 min.", "BoltzTraP2, band interpolation and Boltzmann transport (72 atoms, 10 bands, 474 irreducible k-points): 15 s on 4 vCPUs (AMD EPYC).", "Together these used 2.2 vCPU-hours."]}}